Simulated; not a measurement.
{"formula": "Au2Sb2Te", "space_group": "Cmc2_1", "property": "relaxed structure and formation energy", "method": {"name": "r²SCAN+rVV10", "program": "dft"}, "notes": ["A learned potential took the relaxation's first steps, and DFT finished it. No distortion of lower symmetry was looked for, except any that an order of spins or orbitals brings, so the crystal may be unstable against one.", "The values with spin–orbit coupling rest on a further run, with no atom moved. All the others leave it out.", "The hull is built from a list of measured and predicted phases of these elements, in the same method. Most of those were relaxed by a learned potential and then loosely by DFT, which in a few left the potential's cell as it was.", "In our tests the cohesive energies of 22 transition metals missed by 0.4 eV per atom on average, and a compound carries its elements' errors in proportion.", "The states at the Fermi level are averaged over about 0.1 eV.", "A label such as Au1 counts that element's sites, in the structure's order.", "The formation energy is relative to fcc Au, rhombohedral Sb and trigonal Te.", "Our list of phases has no other structure of this formula, so none was compared."], "structure": {"cell": {"a": 4.219, "b": 16.047, "c": 7.504}, "sites": [["Au", "4a", 0, 0.1577, 0], ["Au", "4a", 0, 0.3445, 0.0081], ["Sb", "4a", 0, 0.0756, 0.6835], ["Sb", "4a", 0, 0.255, 0.3246], ["Te", "4a", 0, 0.4268, 0.6858]], "relaxed_in": "r²SCAN+rVV10", "before_relaxation": {"source": "a calculated one from the Alexandria database", "space_group": "Cmc2_1", "cell": {"a": 4.296, "b": 15.951, "c": 7.711}, "sites": [["Au", "4a", 0, 0.1554, 0], ["Au", "4a", 0, 0.3447, 0.0093], ["Sb", "4a", 0, 0.0755, 0.684], ["Sb", "4a", 0, 0.2556, 0.3254], ["Te", "4a", 0, 0.4254, 0.6894]]}}, "values": {"formation_energy_eV_per_atom": 0.011, "energy_above_hull_meV_per_atom": 99, "cohesive_energy_eV_per_atom": 3.13, "band_gap_eV": 0.0, "states_at_fermi_level_per_eV_per_atom": 0.52, "unenhanced_sommerfeld_coefficient_mJ_per_K2_per_mol_of_atoms": 1.22, "density_g_per_cm3": 10.0, "volume_Å3_per_atom": 25.41, "magnetic_order": "none", "formation_energy_with_spin_orbit_eV_per_atom": 0.007, "band_gap_with_spin_orbit_eV": 0.0, "states_at_fermi_level_with_spin_orbit_per_eV_per_atom": 0.51, "dimensions_of_bonding": 3, "is_polar": true, "nearest_neighbours_Å": {"Au–Sb": 2.72, "Au–Te": 2.76}, "neighbours": {"Au1": "4 Sb (1 at 2.72, 2 at 2.85 and 1 at 2.89 Å), 2 Te at 2.87 Å and 1 Au at 3.00 Å", "Au2": "1 Te at 2.76 Å, 5 Sb (1 at 2.78, 2 at 2.80 and 2 at 2.98 Å) and 1 Au at 3.00 Å", "Sb1": "3 Au (1 at 2.72 and 2 at 2.80 Å) and 2 Te at 3.19 Å", "Sb2": "6 Au at 2.78 to 2.98 Å [distorted trigonal prism]", "Te": "3 Au (1 at 2.76 and 2 at 2.87 Å) and 2 Sb at 3.19 Å [TeAu₃Sb₂ square pyramid]"}, "shortest_distances_of_other_pairs_Å": {"Sb–Sb": 3.6}, "lowest_mixture_of_other_formulas": [{"formula": "AuSbTe", "space_group": "C2/c", "share_of_atoms": 0.6, "formation_energy_eV_per_atom": -0.118, "structure_is_from": "OQMD"}, {"formula": "AuSb2", "space_group": "Pa-3", "share_of_atoms": 0.3, "formation_energy_eV_per_atom": -0.055, "structure_is_from": "the Materials Project"}, {"formula": "Au", "share_of_atoms": 0.1}], "energy_above_that_mixture_meV_per_atom": 99}, "notes_on_the_results": {"notes": ["No lower state came from starting with parallel spins."], "on_the_method": {"known_error": "On compounds with a large volume per atom in our tests, it missed measured formation enthalpies by 0.06 eV per atom and volumes by 1.7% on average. Its competing phases and elements may have used any of our builds. Put on one zero, their energies agreed within 0.13 meV per atom in nine of ten, but about one magnetic run in fifty ended in another state."}}, "run_times": {"relaxation_and_ground_state": ["The learned potential PET-MAD, first guess at the structure, which DFT may not use (10 atoms): 11 s on 4 vCPUs (Intel Xeon).", "r²SCAN+rVV10 single point, 2 runs (10 atoms): 16 s (40 k-points, spin-polarised) and 16 s (144 k-points, light settings) on 4 vCPUs.", "r²SCAN+rVV10 single point, 3 runs (10 atoms): from 10 s (144 k-points, spin-polarised, light settings) to 18 s (400 k-points) on 16 vCPUs (Intel Xeon), summing to 41 s.", "r²SCAN+rVV10 relaxation, 2 runs (10 atoms): 21 s (160 k-points, 9 steps) and 64 s (400 k-points, 6 steps) on 16 vCPUs.", "r²SCAN+rVV10 single point with band energies (10 atoms, 200 k-points, bands at 175 k-points): 19 s on 16 vCPUs (AMD EPYC).", "r²SCAN+rVV10 single point with density of states (10 atoms, 80 k-points, 640-point k-mesh for the density of states): 12 s on 16 vCPUs (Intel Xeon).", "r²SCAN+rVV10+SOC single point with density of states (10 atoms, 80 k-points, 640-point k-mesh for the density of states): 74 s on 16 vCPUs (Intel Xeon).", "Together these used 64 vCPU-minutes."]}}